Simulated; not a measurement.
{"formula": "Ti6RhIr", "space_group": "Cmmm", "property": "orbital make-up of the electronic states", "method": {"name": "r²SCAN, with Löwdin's projections of the states", "program": "our DFT code", "known_error": "In our tests on 61 crystals, our DFT code and VASP agreed within 0.05 eV on a centre and 1 point on a share nine times in ten, but another choice of orbitals often changes a share by 10 to 60% of itself, and typically moves a centre by 0.1 eV, or by 0.3 for an early metal's d and 0.7 for a metal's p."}, "notes": ["Our DFT code projects the states on free atoms' orbitals, made orthogonal by Löwdin's method, and our own script averages over energy, so counts and shares are approximate.", "A shell's centre is the mean energy of the middle 80% of its filled states, over all its element's atoms, and its marks are the means around their 10% and 90% points. Its count includes its share of the bonds, so a formally empty shell has one too.", "Energies are from the Fermi level, and states are counted down to −12 eV, or −17 for Ti 3d. A shell may have gaps between its marks, so its centre is a mean and needn't be a level. Weight in a distant band can pull a mark far out, and the centre too.", "Densities of states are of both spins, and are converged to about 5%, except beside narrow peaks and in dips. Those at the Fermi level are averaged over about 0.1 eV, so beside a steep edge they take in its tail.", "The rest of the states lies in shells that aren't named, such as most elements' outer s, or in no orbital, as between the atoms. Most metals' empty p shells aren't projected on, so their neighbours' counts and shares take in part of that weight.", "These states are calculated without spin–orbit coupling, which would split Ir 5d.", "The remaining notes are on the crystal's structure and ground state.", "r²SCAN can give a metal moments that are too large, or that the real one lacks, and can choose the wrong order."], "values": {"filled_shells": {"Ti 3d": {"electrons_per_atom": 2.9, "centre_eV": -1.69, "lower_mark_eV": -3.9, "upper_mark_eV": -0.4}, "Rh 4d": {"electrons_per_atom": 8.3, "centre_eV": -3.31, "lower_mark_eV": -4.3, "upper_mark_eV": -2.0}, "Ir 5d": {"electrons_per_atom": 7.9, "centre_eV": -3.55, "lower_mark_eV": -4.4, "upper_mark_eV": -2.1}}, "states_at_the_fermi_level_per_eV_per_atom": 0.57, "mean_states_per_eV_per_atom_in_ranges_from_the_fermi_level": {"−1.5 to 0 eV": 1.01, "−0.3 to 0 eV": 0.6, "0 to 0.3 eV": 0.97, "0 to 1.5 eV": 1.25}, "shares_at_the_fermi_level_percent": {"Ti 3d": 76, "Rh 4d": 4, "Ir 5d": 3, "the rest": 17}, "states_at_the_fermi_level_per_eV_per_atom_of_its_element": {"Ti 3d": 0.58, "Rh 4d": 0.19, "Ir 5d": 0.14}}, "structure": {"cell": {"a": 6.234, "b": 9.043, "c": 4.448}, "sites": [["Ti", "4e", 0.25, 0.25, 0], ["Ti", "4h", 0.2504, 0, 0.5], ["Ti", "4j", 0, 0.2514, 0.5], ["Rh", "2a", 0, 0, 0], ["Ir", "2b", 0.5, 0, 0]], "relaxed_in": "r²SCAN", "starting_structure": "a calculated one from the Alexandria database"}, "ground_state": {"method": "r²SCAN", "program": "our DFT code", "energy_above_hull_meV_per_atom": 49, "magnetic_order": "antiferromagnetic"}, "notes_on_the_results": {"notes": ["Within 1.5 eV of the Fermi level the density of states, per eV and atom and averaged over about 0.1 eV, is highest (1.68) at +1.40 eV. Within 1.5 eV of the Fermi level it is lowest (0.55) at −0.05 eV."]}, "run_times": {"this_property": ["Our DFT code, r²SCAN single point with density of states (8 atoms, 392 k-points, 2,535-point k-mesh for the density of states, spin-polarised): 95 s on 16 vCPUs (AMD EPYC)."]}}